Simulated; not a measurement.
{"formula": "Ag3TaS4", "space_group": "Pmn2_1", "property": "relaxed structure and formation energy", "method": {"name": "r²SCAN", "program": "dft", "known_error": "On compounds other than oxides and halides in our tests, it missed measured formation enthalpies by 0.06 eV per atom and volumes by 1.6% on average. Its competing phases and elements may have used any of our builds. Put on one zero, their energies agreed within 0.13 meV per atom in nine of ten, but about one magnetic run in fifty ended in another state."}, "notes": ["A learned potential took the relaxation's first steps, and DFT finished it. No distortion of lower symmetry was looked for, except any that an order of spins or orbitals brings, so the crystal may be unstable against one.", "The values with spin–orbit coupling rest on a further run, with no atom moved. All the others leave it out.", "The hull is built from a list of measured and predicted phases of these elements, in the same method. Most of those were relaxed by a learned potential and then loosely by DFT, which in a few left the potential's cell as it was.", "In our tests the cohesive energies of 22 transition metals missed by 0.4 eV per atom on average, and a compound carries its elements' errors in proportion.", "A label such as Ag1 counts that element's sites, in the structure's order.", "The formation energy is relative to fcc Ag, bcc Ta and orthorhombic S₈.", "r²SCAN puts Cu's and Ag's filled d levels too high, so such a compound's gap is typically 0.6 to 1.1 eV too narrow, and can close."], "structure": {"cell": {"a": 7.914, "b": 6.961, "c": 6.814}, "sites": [["Ag", "2a", 0, 0.1523, 0], ["Ag", "4b", 0.2487, 0.3227, 0.4922], ["Ta", "2a", 0, 0.823, 0.5134], ["S", "2a", 0, 0.1313, 0.6295], ["S", "2a", 0, 0.8251, 0.1794], ["S", "4b", 0.2378, 0.6675, 0.6234]], "relaxed_in": "r²SCAN", "before_relaxation": {"source": "a calculated one from the Open Quantum Materials Database", "space_group": "Pmn2_1", "cell": {"a": 7.979, "b": 7.018, "c": 6.839}, "sites": [["Ag", "2a", 0, 0.1503, 0], ["Ag", "4b", 0.2481, 0.3252, 0.494], ["Ta", "2a", 0, 0.8236, 0.513], ["S", "2a", 0, 0.1316, 0.6284], ["S", "2a", 0, 0.8237, 0.1784], ["S", "4b", 0.2376, 0.6694, 0.6237]]}}, "values": {"formation_energy_eV_per_atom": -0.57, "energy_above_hull_meV_per_atom": 5, "cohesive_energy_eV_per_atom": 4.12, "band_gap_eV": 1.79, "gap_is_direct": false, "least_direct_gap_eV": 2.0, "density_g_per_cm3": 5.6, "volume_Å3_per_atom": 23.46, "magnetic_order": "none", "formation_energy_with_spin_orbit_eV_per_atom": -0.567, "band_gap_with_spin_orbit_eV": 1.75, "least_direct_gap_with_spin_orbit_eV": 1.96, "dimensions_of_bonding": 3, "is_polar": true, "nearest_neighbours_Å": {"Ta–S": 2.28, "Ag–S": 2.52}, "neighbours": {"Ag1": "4 S (1 at 2.53, 2 at 2.57 and 1 at 2.58 Å) [AgS₄ tetrahedron, angles 106 to 115°]", "Ag2": "4 S at 2.52 to 2.58 Å [AgS₄ tetrahedron, angles 102 to 118°]", "Ta": "4 S (1 at 2.28, 1 at 2.29 and 2 at 2.30 Å) [TaS₄ tetrahedron]", "S1": "1 Ta at 2.29 Å and 3 Ag (1 at 2.53 and 2 at 2.55 Å)", "S2": "1 Ta at 2.28 Å and 3 Ag at 2.58 Å", "S3": "1 Ta at 2.30 Å and 3 Ag (1 at 2.52, 1 at 2.56 and 1 at 2.57 Å)"}, "shortest_distances_of_other_pairs_Å": {"Ag–Ag": 3.86, "Ag–Ta": 3.95}, "lowest_mixture_of_other_formulas": [{"formula": "Ag7TaS6", "space_group": "Pc", "share_of_atoms": 0.583, "formation_energy_eV_per_atom": -0.374, "structure_is_from": "the Materials Project"}, {"formula": "AgTaS3", "space_group": "P-1", "share_of_atoms": 0.417, "formation_energy_eV_per_atom": -0.811, "structure_is_from": "our own calculations"}], "energy_above_that_mixture_meV_per_atom": -14}, "notes_on_the_results": {"notes": ["Through its 4 S, each Ag shares corners with 8 Ag (Ag–S–Ag 97 to 112°) and 4 Ta. Through its 4 S, Ta shares corners with 12 Ag.", "The crystal lies 5 meV per atom above another structure of this formula, one built by analogy with a form of Cu₃TaS₄, in space group P-43m. That structure has a formation energy of −0.575 eV per atom and 28.5 Å³ per atom, and is listed with 8 atoms in its primitive cell. On its own mesh of k-points, that structure's gap is 2.0 eV in r²SCAN.", "The AgTaS₃ in the mixture lies 11 meV per atom below a measured form, which is in space group Cmcm (COD 1509528).", "No moments survive from a start with parallel spins.", "The band gap is indirect, from the zone-boundary point k = (0, 0.5, 0) to the zone-boundary point k = (0.5, 0.5, 0.5). The least direct gap lies at the zone-boundary point k = (0, 0.5, 0). Here k is in the reciprocal axes of the conventional cell."]}, "run_times": {"relaxation_and_ground_state": ["The learned potential PET-MAD, first guess at the structure, which DFT may not use (16 atoms): 11 s on 4 vCPUs (AMD EPYC).", "r²SCAN single point, 3 runs (16 atoms): from 14 s (3×3×3 k-mesh) to 28 s (96 k-points) on 4 vCPUs (AMD EPYC), summing to 64 s.", "r²SCAN relaxation (16 atoms, 36 k-points, 5 steps): 12 s on 16 vCPUs (AMD EPYC).", "r²SCAN single point with band energies, 2 runs (16 atoms, 36 k-points): 13 s (bands at 67 k-points) and 15 s (bands at 36 k-points) on 16 vCPUs (AMD EPYC).", "r²SCAN single point with band energies, 2 runs (16 atoms, 36 k-points, bands at 6 k-points): 21 to 22 s each on 4 vCPUs (AMD EPYC).", "r²SCAN+SOC single point with band energies (16 atoms, 3×3×3 k-mesh, bands at 12 k-points): 18 s on 16 vCPUs (AMD EPYC).", "Together these used 23 vCPU-minutes."]}}